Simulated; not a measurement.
{"formula": "Pd9CuAu2", "space_group": "P4/mmm", "property": "magnetic moments under pressure", "method": {"name": "r²SCAN, from cells of slightly less and more volume with the shape and atoms relaxed, at 0 K", "program": "dft", "known_error": "In our tests of r²SCAN on three strongly magnetic metals, the net moment's fall with pressure was within 12% of the measured one in two of them, but three times too small in YFe₂, and in 29 crystals whose d ln m/d ln V was 1 or more, another meta-GGA found no magnetic order in half, and typically differed by a factor of two in the rest."}, "notes": ["The values leave out spin–orbit coupling."], "caution": "The crystal's structure or ground state is in some doubt; see the notes after the results.", "structure": {"cell": {"a": 3.93, "c": 11.722}, "sites": [["Pd", "1a", 0, 0, 0], ["Pd", "2e", 0, 0.5, 0.5], ["Pd", "2g", 0, 0, 0.3281], ["Pd", "4i", 0, 0.5, 0.1572], ["Cu", "1c", 0.5, 0.5, 0], ["Au", "2h", 0.5, 0.5, 0.329]], "relaxed_in": "r²SCAN", "starting_structure": "a calculated one from the Alexandria database"}, "values": {"log_moment_slope_with_log_volume": null, "hydrostatic_bulk_modulus_GPa": 176}, "ground_state": {"method": "r²SCAN", "program": "dft", "energy_above_hull_meV_per_atom": 1, "magnetic_order": "ferromagnetic", "kind_of_order_is_decided_in_this_method": false}, "notes_on_the_results": {"notes": ["With 2% less and more volume (steps of 0.02 in ln V), and the shape and atoms relaxed, in the same magnetic order, the pressure changes by +3.73 and −3.31 GPa, which is a bulk modulus of 176 GPa. Each 1% of volume changes a by 0.34% and c by 0.33%.", "The moments are lost when squeezed, so no slope is given. From the squeezed cell to the stretched one, the integral of the spin density's size is 0.000, 0.053 and 0.094 μB per atom.", "The remaining notes are on the crystal's structure and ground state.", "DFT often gives a metal weak moments that the real one lacks, so this one's may not be real."]}, "run_times": {"this_property": ["r²SCAN relaxation in a fixed cell, 6 runs (12 atoms, 486 k-points, spin-polarised): from 35 s (1 step) to 71 s (2 steps) on 16 vCPUs, summing to 5.4 min."]}}